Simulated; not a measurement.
{"material": "amorphous SiO₂/largely crystalline HfO₂ with an oxide layer of 75% Tm and 25% C", "family": "dipole layers between amorphous silica and largely crystalline hafnia", "design": {"dopant": "Tm", "codopant": "C", "share": 25}, "added_cations_1e14_per_cm2": {"C": 1.81, "Tm": 5.44}, "method": "Learned potentials made this structure. NEP89 quenched the two films, and PET-MAD relaxed them, and then, with every mass set to 25 u, melted the middle of the stack at 5000 K, held it at 3200 K for 4.5 ps, cooled it to 1400 K in 9 ps and then to 100 K, and relaxed it. r²SCAN in our DFT code at 500 eV (PAW, Γ point, dipole correction) then relaxed it for up to 12 steps, towards 0.12 eV/Å. Atoms tagged 0 stayed where the potentials put them, and those tagged 2 moved as one body. The undoped stacks' and crystalline oxides' values were calculated beforehand in our DFT code, with the same PAW files. A threshold shift is the vacuum step of a blank, which is the same stack with a layer of HfO₂, less this stack's. The learned potential is poor for open 4f shells, so it melted Lu in place of Tm, and only the DFT relaxation tells the two apart. There Tm is trivalent, with its 4f electrons held in the core, so their levels are left out of the gap. In trials with C alone, no chain of bonds joined the silica to the hafnia in 12 of 16 cells. The shift of such a cell is that of two separate faces with the oxide between them, and not of a bonded gate stack. About half of the carbon was free CO₂.", "check_against_measurements": "This method missed its check: for six elements, differences between mean shifts were 0.32 V off, where 0.25 was allowed and predicting no change gives 0.44. That supports a large change's direction, and not its size. The other quantities are unchecked. No measured shift was compared for C. No measured shift was compared for Tm.", "limits": "There is no silicon channel, gate metal or fixed charge, and the layer was put at the interface by hand. The potentials have no explicit long-range electrostatics. PET-MAD's energies favour large dipoles more than r²SCAN's do, so it probably exaggerates differences between layers. The slab's free faces can set its gap. The melt's height is fixed by an assumed volume for each oxide, which the added thickness mostly repeats.", "note": "This is one small glass. Its step scatters from glass to glass by 0.6 to 1.2 V, depending on the layer, so only the mean of many is a prediction. A state's shares are as our DFT code divides it among the atoms, and another division would give other shares.", "caution": "Some of these results are doubtful; see the notes after them.", "zero_of_the_shifts": "The blank only adds HfO₂ to HfO₂, which should shift nothing, yet its vacuum step lies 0.26 ± 0.05 V from that of the stack with no layer, for an unknown cause. So the zero of these shifts is unsure by about that much, and those from the blank were mostly more negative than the measured ones.", "threshold_shift_of_all_cells_V": {"mean": -0.318, "standard_error": 0.092, "cells": 124, "mean_from_the_stack_with_no_layer": -0.047}, "r2SCAN": {"vacuum_step_hafnia_less_silica_eV": -1.588, "slab_gap_eV": 4.187, "highest_filled_state_shares": {"O": 0.95, "Si": 0.02, "Hf": 0.01, "Tm": 0.01, "C": 0.0}, "lowest_empty_state_shares": {"O": 0.41, "Si": 0.0, "Hf": 0.58, "Tm": 0.0, "C": 0.0}, "threshold_shift_V": 0.236, "largest_force_left_eV_per_angstrom": 0.075, "dopants": {"C": {"effective_coordination_number": 2.98, "oxygen_bond_angstrom": 1.28, "share_of_its_oxygens_on_Si": 0.0, "share_of_its_oxygens_on_Hf": 0.5}, "Tm": {"effective_coordination_number": 4.86, "oxygen_bond_angstrom": 2.175, "share_of_its_oxygens_on_Si": 0.36, "share_of_its_oxygens_on_Hf": 0.56}}, "Si_O_Si_bridges": 42, "oxygens_on_one_Si": 12, "O_O_bonds": 0}, "structure_from_the_learned_potentials": {"cell_angstrom": [10.5, 10.5, 29.0], "elements": "O O O O Si O O Si O Si O Si O O O O O Si Si O O Si Si Si O Si O O O Si O O O Si Si O O O Si O Si O O Si O Si O O Si O O O O O Si O O O O O O Si O Si Si O O O Si O O Si O O Hf O O O O O Hf O Hf Hf O O O Hf Hf O Hf Hf O O Hf Hf O O O O O O O O O Hf O O Hf Hf O O O O O O O Hf O O O Hf Hf Hf O Hf Hf O O O Hf O O O Hf O O O Hf O Hf O Hf O O O Tm O O O Tm O O O C O O C Tm Tm O O Tm Tm O", "tags": "111010101100111010101010011111110101000001110000000000011001110011110001112212122212112122222111111122121221212212112121112111222212211221112122111111111111111111111", "positions_angstrom": [[1.797, 8.422, 12.112], [7.78, 8.322, 9.561], [9.593, 2.202, 11.936], [5.884, 2.443, 5.353], [0.407, 1.48, 11.197], [0.564, 1.267, 5.268], [6.957, 1.255, 11.757], [8.22, 1.629, 8.153], [8.84, 6.25, 9.502], [3.084, 5.772, 10.043], [4.979, 0.571, 7.118], [3.121, 4.092, 7.536], [4.834, 10.113, 11.954], [1.787, 6.637, 9.547], [0.564, 8.961, 9.716], [8.508, 2.124, 5.113], [6.404, 5.896, 14.626], [9.2, 8.319, 5.73], [1.65, 8.159, 8.86], [8.0, 7.351, 5.124], [5.459, 0.886, 9.68], [5.835, 0.018, 8.371], [5.976, 7.21, 15.408], [1.862, 1.843, 8.63], [3.276, 1.653, 5.484], [4.366, 7.949, 8.858], [8.358, 2.089, 9.698], [2.92, 4.524, 11.143], [9.624, 8.019, 11.593], [0.089, 6.509, 17.676], [7.434, 3.815, 11.717], [3.538, 4.892, 8.812], [7.012, 6.582, 7.401], [8.392, 7.328, 10.751], [3.934, 6.487, 6.023], [3.079, 8.88, 9.143], [9.583, 1.3, 7.35], [5.411, 6.386, 5.328], [4.66, 1.943, 6.303], [0.157, 7.94, 5.081], [6.974, 6.236, 5.8], [0.248, 10.498, 11.793], [3.024, 2.172, 9.705], [7.99, 2.424, 11.258], [1.915, 0.639, 7.538], [9.534, 1.0, 5.746], [1.792, 3.168, 7.668], [2.84, 7.321, 5.163], [8.152, 7.243, 8.361], [7.395, 0.229, 7.965], [2.162, 9.77, 5.278], [4.149, 7.168, 7.464], [7.429, 4.682, 5.482], [3.195, 5.057, 6.248], [1.643, 8.293, 5.66], [4.398, 2.195, 11.833], [4.337, 6.865, 10.132], [9.048, 9.944, 5.479], [7.467, 2.858, 7.395], [7.267, 7.773, 16.236], [2.796, 5.531, 14.576], [5.42, 0.921, 11.301], [4.41, 3.12, 7.392], [1.981, 0.748, 5.893], [3.052, 2.868, 11.181], [0.571, 1.622, 9.613], [5.575, 8.954, 8.624], [1.676, 2.262, 11.943], [7.337, 3.072, 5.787], [9.196, 7.953, 7.333], [1.437, 8.235, 7.257], [0.481, 8.886, 11.366], [3.051, 5.462, 17.811], [3.925, 5.872, 20.117], [2.206, 0.557, 23.491], [0.453, 6.956, 23.915], [10.204, 0.247, 15.149], [2.209, 9.804, 21.907], [3.895, 0.538, 19.438], [5.706, 9.811, 21.904], [9.205, 0.558, 23.489], [5.706, 7.284, 22.104], [9.225, 10.02, 19.847], [5.706, 0.561, 23.488], [5.821, 3.206, 18.264], [6.351, 2.238, 14.49], [5.706, 2.034, 22.098], [7.635, 2.3, 18.414], [7.457, 8.398, 22.387], [7.456, 4.516, 23.86], [5.705, 5.811, 23.492], [0.457, 3.144, 22.389], [3.957, 4.515, 23.864], [4.294, 4.248, 13.498], [7.429, 7.697, 18.174], [2.134, 4.41, 16.171], [9.383, 0.882, 18.104], [9.335, 3.356, 18.343], [8.514, 2.628, 14.574], [0.974, 3.019, 15.076], [0.456, 4.514, 23.86], [9.206, 7.279, 22.094], [2.87, 8.609, 18.029], [7.459, 6.958, 23.914], [7.239, 0.739, 19.623], [7.457, 3.148, 22.386], [2.206, 7.277, 22.101], [0.426, 7.947, 17.006], [3.955, 8.396, 22.391], [2.318, 4.689, 19.646], [7.456, 9.766, 23.862], [0.454, 9.763, 23.858], [4.776, 0.748, 16.565], [2.206, 2.027, 22.1], [0.754, 5.996, 19.14], [3.959, 8.594, 20.298], [3.954, 6.956, 23.919], [5.576, 4.529, 19.823], [9.207, 2.03, 22.1], [7.503, 8.66, 20.229], [1.993, 3.189, 18.109], [0.428, 2.081, 18.747], [3.955, 3.147, 22.389], [4.164, 7.122, 18.502], [5.634, 8.834, 18.245], [2.187, 9.743, 19.638], [2.205, 5.807, 23.493], [5.705, 4.562, 21.906], [3.955, 1.707, 23.915], [3.957, 9.765, 23.864], [10.285, 1.897, 14.157], [7.455, 1.708, 23.913], [9.203, 9.807, 21.904], [7.46, 3.625, 20.189], [5.573, 9.995, 19.844], [9.207, 4.556, 21.903], [0.456, 1.705, 23.918], [0.562, 3.525, 20.275], [10.385, 9.855, 16.907], [0.47, 0.76, 20.202], [9.206, 5.81, 23.487], [6.182, 6.198, 18.876], [0.457, 8.393, 22.386], [2.208, 4.556, 21.908], [8.902, 9.074, 18.084], [4.769, 7.064, 16.549], [4.275, 1.65, 14.673], [3.905, 3.327, 20.152], [3.237, 10.229, 14.52], [9.012, 6.367, 18.214], [9.376, 4.881, 19.79], [0.436, 5.377, 16.604], [7.461, 1.98, 16.402], [0.402, 8.749, 20.166], [7.397, 2.274, 15.168], [7.298, 6.804, 11.758], [3.59, 3.044, 16.01], [3.728, 5.371, 13.692], [3.713, 8.753, 13.016], [6.27, 5.3, 12.678], [1.409, 0.297, 17.842], [5.262, 8.435, 14.578], [3.99, 2.156, 17.93], [4.107, 9.319, 16.256], [4.118, 6.382, 12.983]]}, "structure_after_r2SCAN": {"cell_angstrom": [10.5, 10.5, 29.0], "elements": "O O O O Si O O Si O Si O Si O O O O O Si Si O O Si Si Si O Si O O O Si O O O Si Si O O O Si O Si O O Si O Si O O Si O O O O O Si O O O O O O Si O Si Si O O O Si O O Si O O Hf O O O O O Hf O Hf Hf O O O Hf Hf O Hf Hf O O Hf Hf O O O O O O O O O Hf O O Hf Hf O O O O O O O Hf O O O Hf Hf Hf O Hf Hf O O O Hf O O O Hf O O O Hf O Hf O Hf O O O Tm O O O Tm O O O C O O C Tm Tm O O Tm Tm O", "tags": "111010101100111010101010011111110101000001110000000000011001110011110001112212122212112122222111111122121221212212112121112111222212211221112122111111111111111111111", "positions_angstrom": [[1.75, 8.418, 12.055], [7.758, 8.323, 9.549], [9.597, 2.234, 11.917], [5.884, 2.443, 5.353], [0.404, 1.479, 11.185], [0.564, 1.267, 5.268], [6.966, 1.309, 11.759], [8.22, 1.629, 8.153], [8.833, 6.257, 9.507], [3.054, 5.78, 10.023], [4.979, 0.571, 7.118], [3.121, 4.092, 7.536], [4.822, 10.196, 11.927], [1.757, 6.634, 9.519], [0.513, 8.956, 9.683], [8.508, 2.124, 5.113], [6.287, 5.912, 14.582], [9.2, 8.319, 5.73], [1.624, 8.162, 8.856], [8.0, 7.351, 5.124], [5.486, 0.933, 9.659], [5.835, 0.018, 8.371], [5.9, 7.257, 15.33], [1.862, 1.843, 8.63], [3.276, 1.653, 5.484], [4.34, 7.957, 8.855], [8.381, 2.086, 9.688], [2.84, 4.529, 11.105], [9.578, 8.026, 11.587], [0.021, 6.654, 17.57], [7.471, 3.871, 11.619], [3.542, 4.89, 8.812], [7.012, 6.582, 7.401], [8.356, 7.33, 10.743], [3.934, 6.487, 6.023], [3.051, 8.886, 9.146], [9.583, 1.3, 7.35], [5.411, 6.386, 5.328], [4.66, 1.943, 6.303], [0.157, 7.94, 5.081], [6.974, 6.236, 5.8], [0.204, 10.498, 11.747], [3.028, 2.157, 9.7], [8.004, 2.455, 11.228], [1.915, 0.639, 7.538], [9.534, 1.0, 5.746], [1.792, 3.168, 7.668], [2.84, 7.321, 5.163], [8.152, 7.243, 8.361], [7.395, 0.229, 7.965], [2.162, 9.77, 5.278], [4.149, 7.168, 7.464], [7.429, 4.682, 5.482], [3.195, 5.057, 6.248], [1.643, 8.293, 5.66], [4.42, 2.271, 11.79], [4.305, 6.872, 10.124], [9.048, 9.944, 5.479], [7.467, 2.858, 7.395], [7.206, 7.828, 16.126], [2.696, 5.64, 14.461], [5.436, 0.987, 11.274], [4.41, 3.12, 7.392], [1.981, 0.748, 5.893], [3.035, 2.885, 11.156], [0.569, 1.645, 9.607], [5.546, 8.969, 8.648], [1.685, 2.246, 11.935], [7.337, 3.072, 5.787], [9.196, 7.953, 7.333], [1.437, 8.235, 7.257], [0.427, 8.892, 11.33], [2.994, 5.566, 17.72], [3.841, 6.001, 20.027], [2.123, 0.714, 23.38], [0.371, 7.113, 23.804], [10.109, 0.407, 15.058], [2.127, 9.961, 21.796], [3.823, 0.66, 19.324], [5.624, 9.968, 21.792], [9.122, 0.715, 23.378], [5.624, 7.441, 21.993], [9.147, 10.156, 19.733], [5.623, 0.718, 23.376], [5.754, 3.361, 18.141], [6.251, 2.479, 14.39], [5.623, 2.191, 21.986], [7.551, 2.436, 18.285], [7.374, 8.555, 22.276], [7.374, 4.673, 23.749], [5.623, 5.968, 23.381], [0.375, 3.3, 22.278], [3.875, 4.672, 23.752], [4.169, 4.291, 13.424], [7.358, 7.834, 18.056], [2.062, 4.544, 16.085], [9.308, 1.013, 17.981], [9.247, 3.49, 18.227], [8.422, 2.822, 14.48], [0.892, 3.141, 15.03], [0.374, 4.67, 23.749], [9.124, 7.436, 21.983], [2.794, 8.715, 17.938], [7.377, 7.115, 23.803], [7.145, 0.88, 19.488], [7.374, 3.305, 22.275], [2.124, 7.434, 21.99], [0.352, 8.093, 16.902], [3.872, 8.553, 22.28], [2.234, 4.819, 19.546], [7.374, 9.923, 23.751], [0.372, 9.92, 23.746], [4.679, 0.882, 16.435], [2.124, 2.184, 21.988], [0.69, 6.137, 19.029], [3.897, 8.728, 20.191], [3.871, 7.113, 23.808], [5.505, 4.66, 19.712], [9.125, 2.187, 21.988], [7.413, 8.812, 20.122], [1.911, 3.31, 18.012], [0.337, 2.219, 18.648], [3.873, 3.304, 22.278], [4.099, 7.238, 18.419], [5.562, 8.972, 18.116], [2.127, 9.868, 19.516], [2.123, 5.964, 23.381], [5.623, 4.719, 21.794], [3.873, 1.864, 23.804], [3.875, 9.922, 23.753], [10.193, 2.058, 14.095], [7.372, 1.865, 23.801], [9.121, 9.964, 21.793], [7.381, 3.754, 20.082], [5.504, 10.119, 19.729], [9.124, 4.713, 21.792], [0.373, 1.862, 23.807], [0.475, 3.678, 20.165], [10.314, 9.997, 16.8], [0.344, 0.926, 20.115], [9.123, 5.966, 23.375], [6.126, 6.348, 18.822], [0.374, 8.55, 22.275], [2.126, 4.712, 21.797], [8.823, 9.207, 17.971], [4.709, 7.146, 16.484], [4.174, 1.781, 14.55], [3.832, 3.459, 20.034], [3.186, 10.304, 14.405], [8.948, 6.518, 18.114], [9.284, 5.019, 19.673], [0.365, 5.516, 16.504], [7.377, 2.1, 16.278], [0.324, 8.901, 20.05], [7.304, 2.46, 15.062], [7.249, 6.808, 11.738], [3.496, 3.168, 15.914], [3.632, 5.435, 13.595], [3.677, 8.793, 12.929], [6.212, 5.274, 12.63], [1.336, 0.417, 17.758], [5.193, 8.475, 14.492], [3.916, 2.299, 17.833], [4.045, 9.426, 16.166], [4.06, 6.417, 12.874]]}, "notes_on_the_results": {"known_limit": "Where our DFT code holds a lanthanide's 4f shell in the core, it uses pslibrary's PAW files with an added f projector. That projector was set by agreement with VASP, so a repeat in VASP isn't wholly independent. "}, "run_times": ["melt and quench of 2 cells with the learned potential PET-MAD, 64 runs (165 atoms): 2,733 to 6,020 s each on 4 vCPUs (AMD EPYC).", "r²SCAN relaxation in our DFT code, 126 runs (165 atoms): 150 to 1,183 s each on 16 vCPUs (AMD EPYC, Intel Xeon).", "HSE06 single point in our DFT code, 4 runs (165 atoms): 540 to 1,807 s each on 16 vCPUs (AMD EPYC, Intel Xeon)."]}